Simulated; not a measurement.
{"formula": "LiCdPO4", "space_group": "Pna2_1", "property": "large polarons", "method": {"name": "r²SCAN, by Fröhlich's model and Feynman's solution of it, from the band masses, the Born charges and the vibrations at Γ", "program": "dft", "known_error": "In our tests on six simple semiconductors and halides, the electrons' coupling lay within 20% of the value that follows from measurements in five (listed by Devreese, arXiv:cond-mat/0004497) and was half of it in CuCl (whose measured phonon we took from memory), and holes, edges of d or f bands and compounds of Pb, Bi or Po weren't tested."}, "notes": ["Masses are in electron masses, at the polar phonons' energy from each band edge, and α is the Fröhlich coupling. The model leaves out short-range forces, which can trap a carrier whatever its α.", "Here k is in the reciprocal vectors of the cell that is given.", "The remaining notes are on the crystal's structure and ground state.", "The gap in r²SCAN is typically 20 to 30% too narrow, by our tests."], "values": {"electron_frohlich_coupling": 2.73, "electron_polaron_binding_meV": 153, "electron_polaron_mass_m_e": 0.81, "hole_frohlich_coupling": null, "hole_polaron_binding_meV": null, "hole_polaron_mass_m_e": null, "mean_longitudinal_polar_phonon_meV": 54}, "structure": {"cell": {"a": 10.711, "b": 4.8, "c": 6.305}, "sites": [["Li", "4a", 0.0066, 0.0278, 0], ["Cd", "4a", 0.2166, 0.5489, 0.2638], ["P", "4a", 0.0874, 0.6082, 0.7682], ["O", "4a", 0.0462, 0.2706, 0.2658], ["O", "4a", 0.0917, 0.291, 0.7742], ["O", "4a", 0.1541, 0.7445, 0.9621], ["O", "4a", 0.1542, 0.7349, 0.5707]], "relaxed_in": "r²SCAN", "starting_structure": "a measured one from the Crystallography Open Database"}, "ground_state": {"method": "r²SCAN", "program": "dft", "energy_above_hull_meV_per_atom": 0, "magnetic_order": "none"}, "notes_on_the_results": {"notes": ["ε∞ is 2.89 and ε₀ is 9.19, and 1/ε∞ − 1/ε₀, as a mean over directions, is 0.236. The longitudinal polar modes that screen most lie between 19 and 139 meV. One mean stands for them only roughly.", "Electrons, at Γ: the conductivity mass is 0.46, and α uses ⟨√m⟩² = 0.46. Summed over the polar modes, α is 2.73, and with a mean phonon of 54 meV the length √(ħ/2mω) is 12.3 Å. The polaron is bound by 153 meV, and its mass is 0.81.", "Holes, at the zone-boundary point k = (0, 0.5, 0.5): the conductivity mass is 2.7, and α uses ⟨√m⟩² = 2.9, over 2 bands. Summed over the polar modes, α is 6.90, and with a mean phonon of 53 meV the length √(ħ/2mω) is 5.0 Å. The polaron is bound by 424 meV, and its mass is 50. The bands' mixing, which is left out, would make the polaron heavier. By direction and band, the masses run from about 1.9 to 7.0 or more, so one mass stands for them only roughly. The polaron's binding and mass are unsure, since so strongly coupled a carrier may well trap itself and hop, which a large polaron's model doesn't describe. None of these numbers for the holes counts as a value, since in r²SCAN another valley at Γ, or a flat stretch of the band, lies within 0.05 eV of their edge, and the model leaves that out."]}, "run_times": {"this_property": ["r²SCAN DFPT Γ-point phonons, permittivity and Born charges with their ground state (28 atoms, 36 k-points, further k-points of its own for the field's response): 90 s on 16 vCPUs (AMD EPYC).", "r²SCAN single point with band energies, 2 runs (28 atoms, 36 k-points, bands at 56 k-points): 12 to 17 s each on 16 vCPUs (AMD EPYC).", "r²SCAN single point with band energies, 2 runs (28 atoms, 36 k-points, bands at 4 k-points): 19 to 22 s each on 4 vCPUs (AMD EPYC).", "Together these used 34 vCPU-minutes."]}}